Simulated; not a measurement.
{"formula": "Li4Nd3Ge4", "space_group": "Immm", "property": "orbital make-up of the electronic states", "method": {"name": "r²SCAN, with Löwdin's projections of the states", "program": "our DFT code", "known_error": "In our tests on 61 crystals, our DFT code and VASP agreed within 0.05 eV on a centre and 1 point on a share nine times in ten, but another choice of orbitals often changes a share by 10 to 60% of itself, and typically moves a centre by 0.1 eV, or by 0.3 for an early metal's d and 0.7 for a metal's p."}, "notes": ["Our DFT code projects the states on free atoms' orbitals, made orthogonal by Löwdin's method, and our own script averages over energy, so counts and shares are approximate.", "A shell's centre is the mean energy of the middle 80% of its filled states, over all its element's atoms, and its marks are the means around their 10% and 90% points. Its count includes its share of the bonds, so a formally empty shell has one too.", "Energies are from the Fermi level, and states are counted down to −17 eV. A shell may have gaps between its marks, so its centre is a mean and needn't be a level. Weight in a distant band can pull a mark far out, and the centre too.", "Densities of states are of both spins, and are converged to about 5%, except beside narrow peaks and in dips. Those at the Fermi level are averaged over about 0.1 eV, so beside a steep edge they take in its tail.", "The rest of the states lies in shells that aren't named, such as most elements' outer s, or in no orbital, as between the atoms. Most metals' empty p shells aren't projected on, so their neighbours' counts and shares take in part of that weight.", "The d shell of Nd is wide enough to take in part of the neighbours' states, so its weight in the filled states and at the Fermi level can be too high.", "The remaining notes are on the crystal's structure and ground state.", "Nd is calculated as trivalent, with its 4f electrons held in the core, so their moment and levels are left out. Its PAW file is pslibrary's, regenerated with an added f projector that was set by agreement with VASP."], "values": {"filled_shells": {"Nd 5d": {"electrons_per_atom": 2.2, "centre_eV": -1.71, "lower_mark_eV": -6.2, "upper_mark_eV": -0.4}, "Ge 4s": {"electrons_per_atom": 1.4, "centre_eV": -7.78, "lower_mark_eV": -9.4, "upper_mark_eV": -6.0}, "Ge 4p": {"electrons_per_atom": 3.3, "centre_eV": -1.56, "lower_mark_eV": -3.0, "upper_mark_eV": -0.6}}, "states_at_the_fermi_level_per_eV_per_atom": 0.24, "mean_states_per_eV_per_atom_in_ranges_from_the_fermi_level": {"−1.5 to 0 eV": 0.69, "−0.3 to 0 eV": 0.27, "0 to 0.3 eV": 0.18, "0 to 1.5 eV": 0.23}, "shares_at_the_fermi_level_percent": {"Ge 4p": 50, "Nd 5d": 43, "Ge 4s": 1, "the rest": 6}, "states_at_the_fermi_level_per_eV_per_atom_of_its_element": {"Nd 5d": 0.37, "Ge 4s": 0.008, "Ge 4p": 0.33}}, "structure": {"cell": {"a": 4.426, "b": 6.837, "c": 14.737}, "sites": [["Li", "8l", 0, 0.3097, 0.3285], ["Nd", "2a", 0, 0, 0], ["Nd", "4j", 0.5, 0, 0.3684], ["Ge", "4h", 0, 0.1839, 0.5], ["Ge", "4i", 0, 0, 0.2132]], "relaxed_in": "r²SCAN", "starting_structure": "a measured one from the Crystallography Open Database"}, "ground_state": {"method": "r²SCAN", "program": "our DFT code", "energy_above_hull_meV_per_atom": 0, "magnetic_order_without_4f_moments": "none"}, "notes_on_the_results": {"notes": ["Within 1.5 eV of the Fermi level the density of states, per eV and atom and averaged over about 0.1 eV, is highest (1.19) at −0.85 eV. It stays above half of that from −1.53 to −0.53 eV, which reaches beyond those 1.5 eV. Within 1.5 eV of the Fermi level it is lowest (0.14) at +0.70 eV."]}, "run_times": {"this_property": ["Our DFT code, r²SCAN single point with density of states (11 atoms, 9×9×9 k-mesh, 16×16×16 k-mesh for the density of states): 38 s on 16 vCPUs (AMD EPYC)."]}}